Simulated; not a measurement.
{"formula": "MnRh6Ir", "space_group": "P4/mmm", "property": "orbital make-up of the electronic states", "method": {"name": "r²SCAN, with Löwdin's projections of the states", "program": "our DFT code", "known_error": "In our tests on 61 crystals, our DFT code and VASP agreed within 0.05 eV on a centre and 1 point on a share nine times in ten, but another choice of orbitals often changes a share by 10 to 60% of itself, and typically moves a centre by 0.1 eV, or by 0.3 for an early metal's d and 0.7 for a metal's p."}, "notes": ["Our DFT code projects the states on free atoms' orbitals, made orthogonal by Löwdin's method, and our own script averages over energy, so counts and shares are approximate.", "A shell's centre is the mean energy of the middle 80% of its filled states, over all its element's atoms, and its marks are the means around their 10% and 90% points. Its count includes its share of the bonds, so a formally empty shell has one too.", "Energies are from the Fermi level, and states are counted down to −12 eV. A shell may have gaps between its marks, so its centre is a mean and needn't be a level. Weight in a distant band can pull a mark far out, and the centre too.", "Densities of states are of both spins, and are converged to about 5%, except beside narrow peaks and in dips. Those at the Fermi level are averaged over about 0.1 eV, so beside a steep edge they take in its tail.", "The rest of the states lies in shells that aren't named, such as most elements' outer s, or in no orbital, as between the atoms. Most metals' empty p shells aren't projected on, so their neighbours' counts and shares take in part of that weight.", "These states are calculated without spin–orbit coupling, which would split Ir 5d.", "The remaining notes are on the crystal's structure and ground state.", "r²SCAN can give a metal moments that are too large, or that the real one lacks, and can choose the wrong order."], "values": {"filled_shells": {"Mn 3d": {"electrons_per_atom": 5.5, "centre_eV": -2.96, "lower_mark_eV": -5.0, "upper_mark_eV": -1.0}, "Rh 4d": {"electrons_per_atom": 8.2, "centre_eV": -3.09, "lower_mark_eV": -5.6, "upper_mark_eV": -0.8}, "Ir 5d": {"electrons_per_atom": 7.8, "centre_eV": -3.78, "lower_mark_eV": -6.0, "upper_mark_eV": -0.9}}, "states_at_the_fermi_level_per_eV_per_atom": 0.96, "mean_states_per_eV_per_atom_in_ranges_from_the_fermi_level": {"−1.5 to 0 eV": 1.21, "−0.3 to 0 eV": 0.93, "0 to 0.3 eV": 1.18, "0 to 1.5 eV": 0.92}, "shares_at_the_fermi_level_percent": {"Rh 4d": 73, "Ir 5d": 16, "Mn 3d": 6, "the rest": 6}, "states_at_the_fermi_level_per_eV_per_atom_of_its_element": {"Mn 3d": 0.43, "Rh 4d": 0.94, "Ir 5d": 1.2}}, "structure": {"cell": {"a": 5.379, "c": 3.814}, "sites": [["Mn", "1a", 0, 0, 0], ["Rh", "2f", 0, 0.5, 0], ["Rh", "4k", 0.2517, 0.2517, 0.5], ["Ir", "1c", 0.5, 0.5, 0]], "relaxed_in": "r²SCAN", "starting_structure": "a calculated one from the Alexandria database"}, "ground_state": {"method": "r²SCAN", "program": "our DFT code", "energy_above_hull_meV_per_atom": 10, "magnetic_order": "antiferromagnetic"}, "notes_on_the_results": {"notes": ["Within 1.5 eV of the Fermi level the density of states, per eV and atom and averaged over about 0.1 eV, is highest (1.57) at −1.30 eV. Within 1.5 eV of the Fermi level it is lowest (0.34) at the upper end of that range."]}, "run_times": {"this_property": ["Our DFT code, r²SCAN single point with density of states (16 atoms, 252 k-points, 1,224-point k-mesh for the density of states, spin-polarised): 74 s on 16 vCPUs (AMD EPYC)."]}}